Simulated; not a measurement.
{"title": "A matched pair for the selective deposition of ZrO₂: ZrCp(NMe₂)₃, with aniline as the inhibitor, on TiN(100) and on SiO₂", "precursor": "ZrCp(NMe₂)₃ [(cyclopentadienyl)tris(dimethylamido)zirconium]", "inhibitor": "aniline", "co-reactant": "H₂O [water]", "series": ["Selective deposition: each precursor, after aniline, on two surfaces. The first is bare TiN(100), and the second is amorphous SiO₂ with 4.1 OH per nm²"], "method": "Plane-wave PAW DFT, on periodic slabs. Learned potentials quenched any glass and proposed the poses and paths, and r²SCAN+rVV10 refined the lowest, so it gives the structures, bond lengths and charges. The other functionals' energies are single points on those structures, with hybrids only where the slab has a gap. A lower pose or path may exist, and only a few sorts of first reaction were searched. On a layer those were up to three sorts at what is left of the surface, and one attack on the inhibitor.", "known_errors": "Such calculations failed our test of whether they predict a measured selectivity. A kinetic rule, which we fixed beforehand, turned their energies into a call of growth on one surface, on the other, or with no selectivity. It was right for 22 of 50 published cases (44%), where always saying “no selectivity” is right for 25. Of the 25 selective cases it got 6 and had 3 backwards, and it called 9 of the other 25 selective. Where all the functionals agreed it was right for 19 of 38. On 24 further cases it got 11, as does that same guess. This tests the slabs, the energies and that rule together, and says nothing of any one energy's accuracy. The simpler comparisons of rates that are given here weren't tested themselves, and neither they nor the methods' agreement should be read as a forecast of whether or where a film grows. Each surface is one small, ideal patch, which is taken to stay as it is. A rate is that of the most reactive site that was found, however scarce, so a face with few such sites can seem as reactive as one with many. Steps, grain boundaries, dirt, later reactions, the precursor's decomposition in the gas and the growth of nuclei are left out, so a ratio of first steps' rates isn't a film's selectivity. This method's transition states missed our check against measurements: r²SCAN+rVV10 put 18 of 19, mostly of small molecules on silicon and metals, lower against the gas than experiments do, and was off by 0.38 eV on average (76% of their mean size, or 3.7 decades in a rate at 250 °C), and rev-vdW-DF2 by 0.30 eV (59%). A second check judged r²SCAN+rVV10's mean errors by pass marks that we fixed beforehand. Its measurements are mostly of small molecules, and its desorptions mostly of weakly bound ones, near 200 K. The 55 free-energy barriers to desorption from metals were 22% off, mostly too high, which passes, but is no better than guessing one value for all (rev-vdW-DF2 was 30% off, mostly too low, and misses). Without Au and Ag r²SCAN+rVV10's error is 32%, which would miss. The 31 on bare oxides and graphite were 18% off, which passes (rev-vdW-DF2 was 29% off, and misses). The 20 prefactors of desorption were 1.5 decades off, mostly too high, which only just passes, but is no better than guessing one value for all. The 16 free-energy barriers to a first reaction on metals were 26% off, mostly too low, which misses (rev-vdW-DF2 was 26% off, mostly too low, and misses). The 14 free-energy barriers to a layer's decomposition on metals were 51% off, mostly too high, which misses, and is no better than guessing one value for all (rev-vdW-DF2 was 50% off, and misses). The worst was four times too high, in a perfect layer that left its fragments no free site, and 3 more layers gave no value. The 10 chances that a precursor reacts at a collision were 4.2 decades off, too high in 8, which misses, and is no better than guessing one value for all (rev-vdW-DF2 was 4.0 decades off, too high in 8, and misses). About half of those references are our estimates from the dose that saturates a face, whereas the calculation is for its best site. The 12 chances that H₂ or CH₄ reacts at a collision with a metal were 1.6 decades off, too high in 12, which passes (rev-vdW-DF2 was 1.0 decades off, too high in 10, and passes). The 43 full layers' densities were 27% off, which misses. On metals the outcome was right for 42 of 43 molecules that react on heating, and 18 of 27 that leave whole, which misses. Another 5 of its slowest cases hadn't ended. No rate was checked for a precursor of Mo, Ru or Hf, on a native oxide, or for any precursor on a layer. The SiO₂ slab isn't in its lowest form. The values here count from the slab as it was prepared, unless they say otherwise.", "definitions": "Energies are electronic ones, in eV, with no zero-point term. A binding energy, a top and a reaction energy count from the surface and the molecule apart, and are negative where they lie lower. A reaction's top is its highest saddle, or what stands in for one, and its products may lie higher still. Its barrier is that top above the whole molecule's bound state, as it's given. No barrier was searched between that state and the gas or a path's start, so the desorption barrier is taken as the binding's size. A reaction's values are those of the site where its path was followed, and its product may lie lower at another. A table of the fastest reaction's rates takes each method's own fastest at each temperature. But on a layer each reaction's way in from the gas was followed too, and gives the top where it's the harder step. A layer's loss counts from the intact layer, with any co-reactant apart. It's that of one of the better-held molecules, so a weaker one may go sooner, and the last ones later. A method that has no value for it is given r²SCAN+rVV10's in the fates. Those and the uptakes are a freshly dosed layer's, before any co-reactant. A star marks what is bound to the surface, and ·H a molecule or ligand that has taken up a hydrogen.", "rates": {"about": "Rates are by transition-state theory, from each named method's energies on r²SCAN+rVV10's structures, with a value for each temperature. The spread is the range of the methods' logarithms. rev-vdW-DF2 and optB88-vdW are close kin, so their agreement shows little. Gases are ideal, with their translation, rigid rotation, symmetry number and spin. Calculated vibrations are r²SCAN+rVV10's harmonic ones, of the whole molecule and of the surface's light atoms that it engages. A small imaginary one counts as real, and any under 50 cm⁻¹ is raised to that. Estimated vibrations come from a rule of ours, which turns a gas's rigid motions into soft vibrations and is fitted to calculated ones, so their prefactors are only typical ones. On 919 calculated states, most of them outside that fit, it misses the free energy's thermal part by 12% on average (about 13-fold in a rate at 280 °C), and by far more with bulky ligands, so it's shifted to match a like calculated state where there is one. For a bulky precursor that is bonded or reacting on an insulator's layer, that shift instead comes from fits of ours to how tightly its structure is held, made on about 4,000 calculated states. With each face left out in turn, they miss those states' thermal part by 5% on average (about threefold in a rate at 250 °C). They're less sure in the most crowded states, and at a top that is no saddle. On a conductor's layer the same fits are used, and are less sure, since they were made on insulators. They're corrected there by half of their mean miss on the clean face, for that precursor or else for others. Every site is taken to cover 0.2 nm², to match the calculated one, to ignore its neighbours and to trap each molecule that strikes it while it's empty. Desorption follows from that by detailed balance. “At once” marks a constant over kT/h, about 10¹³ s⁻¹, where this theory fails and no spread is given. A reaction's rate is how fast an unreacted site is converted for good, if that were its only reaction. A product can fall back until its by-product leaves, or until a further step uses it up, which is assumed to take a second. Only the time that a site spends unreacted is counted, so a rate can exceed that step's. A reaction with no barrier, whose product lies below the bound molecule, is taken straight from the gas, with no wait as that molecule, so its rate is an upper limit. A layer's group that leaves as a molecule counts as lost only once it's in the gas. An H atom that splits off an arriving molecule on a metal is assumed not to return. The rate includes the wait for a molecule, so it can't exceed the collisions, and methods that all reach that limit may still differ on the barrier. Tunnelling, other conformers and a weakly bound molecule's free gliding are left out, so the spread isn't the whole error. These are single steps on an ideal face, and not rates of growth.", "celsius": [150, 250, 350], "pressures_Pa": {"precursor": 10, "inhibitor": 100, "co-reactant": 100}}, "surfaces": {"TiN(100)": {"is": "bare TiN(100)", "work_function_eV": {"r²SCAN+rVV10": 2.79}}, "SiO₂": {"is": "amorphous SiO₂ with 4.1 OH per nm²", "note": "This is one patch of 1.5 nm² of one glass, whose sites differ from each other and from other patches'. It has strained small rings, and hollows about 5 Å deep.", "slab's_band_edges_from_the_vacuum_eV": {"r²SCAN+rVV10": {"highest_filled": -8.15, "lowest_empty": -1.93}, "HSE06-D3(BJ)": {"highest_filled": -9.09, "lowest_empty": -1.75}}}}, "precursor_on_the_clean_surfaces": {"TiN(100)": {"cell": "1.16 nm², 104 atoms before the gas, 3×3 k-points and 510 eV", "doubts": ["Some of these results are doubtful; see the notes after them."], "whole_molecule": {"held_by": "1 bond between its Zr and the face's N and 3 bonds between its N and the face's Ti", "shortest_distances_Å": {"its Zr to the face's N": 2.37, "its N to the face's Ti": 2.25}, "its_most_stretched_bond": "Zr–N, by 13%", "bader_charge_of_the_bound_molecule_e": -0.39, "binding_energy_eV": {"r²SCAN+rVV10": -2.45, "rev-vdW-DF2": -1.95, "optB88-vdW": -2.25, "spread": "0.50 eV (20%)"}, "vibrations": "calculated", "desorption": {"log10_prefactor_per_second_at_250_C": 23.4, "log10_rate_constant_per_second": {"r²SCAN+rVV10": [-4.3, 1.0, 4.6], "rev-vdW-DF2": [1.7, 5.8, 8.6], "optB88-vdW": [-2.0, 2.9, 6.2], "spread": [6.0, 4.8, 4.0]}}}, "fastest_reaction_by_r²SCAN+rVV10_at_250_C": {"equation": "ZrCp(NMe₂)₃ → Zr(C₅H₅)(NMe₂)₂* + NMe₂*", "doubts": ["Some of these results are doubtful; see the notes after them."], "sort": "scission of its Zr–NMe₂ bond", "lengths_at_its_top_Å": {"Zr–N, parting": 3.66}, "bader_charge_of_the_gas's_atoms_at_its_end_e": -0.5, "reaction_energy_eV": {"r²SCAN+rVV10": -2.86, "rev-vdW-DF2": -2.38, "optB88-vdW": -2.7, "spread": "0.48 eV (17%)"}, "vibrations": "calculated", "log10_prefactor_per_second_at_250_C": 12.4, "notes_on_the_results": {"doubts": ["One of its bonds parts where no saddle was located, so its saddle is that of another stage.", "On its path the molecule comes near its periodic image, so the values include that contact."]}}, "other_reactions": [{"equation": "ZrCp(NMe₂)₃ → Zr(NMe₂)₃* + C₅H₅*", "doubts": ["Some of these results are doubtful; see the notes after them."], "r²SCAN+rVV10": {"reaction_energy_eV": -2.18}, "notes_on_the_results": {"doubts": ["Its top is a constrained structure, and no saddle.", "At 250 °C its product mostly falls back.", "On its path the molecule comes near its periodic image, so the values include that contact."]}}, {"equation": "ZrCp(NMe₂)₃ → C₁₁H₂₂N₃Zr* + H*, by C–H scission, with the H going to the face's N", "doubts": ["Some of these results are doubtful; see the notes after them."], "r²SCAN+rVV10": {"reaction_energy_eV": -1.41}, "notes_on_the_results": {"doubts": ["At 250 °C its product mostly falls back.", "On its path the molecule comes near its periodic image, so the values include that contact.", "Its reaction energy is that of a lower form of the product, to which no way was calculated."]}}], "notes_on_the_results": {"doubts": ["The bound molecule comes within 2.9 Å of its periodic image, so its energy includes that contact."]}}, "SiO₂": {"cell": "1.45 nm², 101 atoms before the gas, 1×1 k-points and 540 eV", "whole_molecule": {"held_by": "2 hydrogen bonds between its N and the face's H", "shortest_distances_Å": {"its N to the face's H": 1.6}, "its_most_stretched_bond": "Zr–N, by 4%", "bader_charge_of_the_bound_molecule_e": 0.21, "binding_energy_eV": {"r²SCAN+rVV10": -1.37, "rev-vdW-DF2": -1.22, "optB88-vdW": -1.51, "HSE06-D3(BJ)": -1.38, "ωB97M-V": -1.31, "spread": "0.29 eV (21%)"}, "vibrations": "calculated", "desorption": {"log10_prefactor_per_second_at_250_C": 21.4, "log10_rate_constant_per_second": {"r²SCAN+rVV10": [5.9, 8.9, 10.9], "rev-vdW-DF2": [7.8, 10.4, 12.2], "optB88-vdW": [4.3, 7.6, 9.8], "HSE06-D3(BJ)": [5.8, 8.8, 10.8], "ωB97M-V": [6.8, 9.6, 11.5], "spread": [2.8, 2.4]}}}, "fastest_reaction_by_r²SCAN+rVV10_at_250_C": {"equation": "O–H* + ZrCp(NMe₂)₃ → O–Zr(C₅H₅)(NMe₂)₂* + HNMe₂, with further changes of bonds", "doubts": ["Some of these results are doubtful; see the notes after them."], "sort": "exchange of its NMe₂ with the face's O–H", "reaction_energy_with_the_by_product_in_the_gas_eV": {"r²SCAN+rVV10": -2.15, "rev-vdW-DF2": -2.08, "optB88-vdW": -2.32, "HSE06-D3(BJ)": -2.28, "ωB97M-V": -2.2, "spread": "0.24 eV (11%)"}, "desorption_barrier_of_the_by_product_eV": "The products lie under 0.1 eV higher apart than where the path ended, which may be a strained state.", "vibrations": "calculated", "notes_on_the_results": {"doubts": ["No barrier was found on the path to its product, so its rate is an upper limit.", "Bonds other than its own changed too, and the energies include that."]}}, "other_reactions": [{"equation": "O–H* + ZrCp(NMe₂)₃ → O–Zr(NMe₂)₃* + CpH", "doubts": ["Some of these results are doubtful; see the notes after them."], "r²SCAN+rVV10": {"reaction_energy_with_the_by_product_in_the_gas_eV": -0.65}, "notes_on_the_results": {"doubts": ["Another proposed path, which might be lower, came to nothing in DFT.", "A neighbouring proton served, and at the path's end its group hasn't got the reacting group's own in return.", "Its saddle is very loose, or another motion's."]}}]}}, "inhibitor_on_the_clean_surfaces": {"TiN(100)": {"cell": "1.16 nm², 104 atoms before the gas, 3×3 k-points and 510 eV", "whole_molecule": {"held_by": "1 bond between its N and the face's Ti", "shortest_distances_Å": {"its N to the face's Ti": 2.37}, "bader_charge_of_the_bound_molecule_e": -0.05, "binding_energy_eV": {"r²SCAN+rVV10": -1.35, "rev-vdW-DF2": -1.16, "optB88-vdW": -1.31, "spread": "0.19 eV (14%)"}, "vibrations": "calculated", "desorption": {"log10_prefactor_per_second_at_250_C": 17.6, "log10_rate_constant_per_second": {"r²SCAN+rVV10": [2.8, 5.7, 7.6], "rev-vdW-DF2": [5.0, 7.5, 9.1], "optB88-vdW": [3.2, 6.0, 7.9], "spread": [2.2, 1.8, 1.5]}}}, "fastest_reaction_by_r²SCAN+rVV10_at_250_C": {"equation": "aniline → NHPh* + H*, by N–H scission, with the H going to the face's N", "doubts": ["Some of these results are doubtful; see the notes after them."], "sort": "scission of its N–H bond at the face's N", "lengths_at_its_top_Å": {"N–H, parting": 1.37, "H–N, forming": 1.25}, "bader_charge_of_the_gas's_atoms_at_its_end_e": -0.31, "reaction_energy_eV": {"r²SCAN+rVV10": -0.71, "rev-vdW-DF2": -0.42, "optB88-vdW": -0.57, "spread": "0.29 eV (41%)"}, "vibrations": "calculated and estimated", "log10_prefactor_per_second_at_250_C": 12.7, "notes_on_the_results": {"doubts": ["By r²SCAN+rVV10 at 250 °C its H could return within a second, so its rate holds only if that H is carried off."]}}, "other_reactions": [{"equation": "aniline → C₆H₆N* + H*, by C–H scission, on the face's metal atoms", "doubts": ["Some of these results are doubtful; see the notes after them."], "r²SCAN+rVV10": {"reaction_energy_eV": -0.55}, "notes_on_the_results": {"doubts": ["Its reaction energy is that of a lower form of the product, to which no way was calculated."]}}, {"equation": "aniline → C₆H₆N* + H*, by C–H scission, with the H going to the face's N", "r²SCAN+rVV10": {"reaction_energy_eV": -0.03}, "notes_on_the_results": {"doubts": ["At 250 °C its product mostly falls back."]}}]}, "SiO₂": {"cell": "1.45 nm², 101 atoms before the gas, 1×1 k-points and 540 eV", "whole_molecule": {"held_by": "1 hydrogen bond between its N and the face's H", "shortest_distances_Å": {"its N to the face's H": 1.73}, "bader_charge_of_the_bound_molecule_e": 0.11, "binding_energy_eV": {"r²SCAN+rVV10": -1.13, "rev-vdW-DF2": -1.03, "optB88-vdW": -1.3, "HSE06-D3(BJ)": -1.16, "ωB97M-V": -1.17, "spread": "0.27 eV (24%)"}, "vibrations": "calculated", "desorption": {"log10_prefactor_per_second_at_250_C": 17.4, "log10_rate_constant_per_second": {"r²SCAN+rVV10": [7.5, 9.0], "rev-vdW-DF2": [6.3, 8.5, 9.9], "optB88-vdW": [5.8, 7.7], "HSE06-D3(BJ)": [7.2, 8.8], "ωB97M-V": [7.1, 8.7]}}}, "fastest_reaction_by_r²SCAN+rVV10_at_250_C": {"equation": "OH* + aniline → NHPh* + H₂O", "doubts": ["Some of these results are doubtful; see the notes after them."], "sort": "condensation of its N–H with the face's O–H group", "lengths_at_its_top_Å": {"N–H, parting": 1.34, "O–H, parting": 1.34, "Si–N, forming": 1.85, "H–O, forming": 1.18}, "desorption_barrier_of_the_by_product_eV": {"r²SCAN+rVV10": 0.5, "rev-vdW-DF2": 0.38, "optB88-vdW": 0.46, "HSE06-D3(BJ)": 0.39, "ωB97M-V": 0.47, "spread": "0.12 eV (24%)"}, "vibrations": "calculated", "log10_prefactor_per_second_at_250_C": 11.8, "notes_on_the_results": {"doubts": ["An approximate top stands in for its transition state, so its rate is rough.", "Its top is a saddle that a separate search of ours found, and wasn't converged again here."]}}, "other_reactions": [{"equation": "aniline → NHPh* + H*, by N–H scission, opening one of the face's Si–O bonds", "r²SCAN+rVV10": {"reaction_energy_eV": -0.46}, "notes_on_the_results": {"doubts": ["At 250 °C its product mostly falls back."]}}]}}, "inhibitor_layers": {"TiN(100)": {"form": "a layer of C₆H₆N from aniline, held by N–Ti bonds (aniline → C₆H₆N* + ½ H₂)", "doubts": ["Some of these results are doubtful; see the notes after them."], "molecules_in_the_cell": 8, "height_Å": 6.5, "bonds_to_the_face": {"N–Ti": {"for_each_molecule": 1.0, "mean_Å": 1.97}}, "share_of_the_face_hidden_from_above": 0.92, "widest_opening_from_above_Å": 0.9, "widest_opening_with_one_missing_Å": 2.0, "energy_of_adding_the_first_eV": {"r²SCAN+rVV10": -1.27, "rev-vdW-DF2": -0.99, "optB88-vdW": -1.19, "spread": "0.28 eV (22%)"}, "loss_by_H₂O": {"equation": "C₆H₆N* + H₂O → aniline + OH*", "note": "In r²SCAN+rVV10 its top is crossed far faster than this, and the rate is set by the escape of what leaves.", "reaction_energy_with_the_by_product_adsorbed_eV": {"r²SCAN+rVV10": -1.43, "rev-vdW-DF2": -1.23, "optB88-vdW": -1.3, "spread": "0.20 eV (14%)"}, "reaction_energy_with_the_by_product_in_the_gas_eV": {"r²SCAN+rVV10": 0.3, "rev-vdW-DF2": 0.34, "optB88-vdW": 0.52, "spread": "0.22 eV (73%)"}, "the_same_with_the_product_settled_to_a_lower_form_which_the_rates_do_not_use_eV": {"r²SCAN+rVV10": 0.02, "rev-vdW-DF2": 0.1, "optB88-vdW": 0.26, "spread": "0.24 eV"}, "vibrations": "calculated"}, "notes_on_the_results": {"doubts": ["The program warned of the cell with 4 molecules (density in vacuum).", "The program warned of the cell with 5 molecules (density in vacuum).", "The program warned of the cell with 6 molecules (density in vacuum).", "The program warned of the cell with 7 molecules (density in vacuum).", "The program warned of the cell with 8 molecules (density in vacuum).", "The program warned of the cell with 9 molecules (density in vacuum).", "The program warned of the layer with a hole (density in vacuum)."]}}, "SiO₂": {"form": "a layer of C₆H₆N from aniline, held by N–Si bonds, in place of some of the face's OH (aniline + OH* → C₆H₆N* + H₂O)", "molecules_in_the_cell": 5, "molecules_per_nm2": 3.4, "bonds_to_the_face": {"N–Si": {"mean_Å": 1.7}}, "hydrogen_bonds": {"the face's O–H to its N": {"for_each_molecule": 0.2, "mean_Å": 1.78}, "its N–H to the face's O": {"for_each_molecule": 0.2, "mean_Å": 2.17}}, "share_of_the_face_hidden_from_above": 0.81, "widest_opening_from_above_Å": 3.2, "widest_opening_with_one_missing_Å": 4.3, "energy_of_adding_the_first_eV": {"r²SCAN+rVV10": 0.11, "rev-vdW-DF2": 0.12, "optB88-vdW": -0.07, "HSE06-D3(BJ)": -0.05, "ωB97M-V": 0.0, "spread": "0.19 eV (173%)"}, "notes_on_the_results": {"doubts": ["By r²SCAN+rVV10 this form wouldn't be taken up in 100 s at 100 Pa and then stay for a second, between 100 and 300 °C, so the layer may not form.", "At 200 °C, with the inhibitor at 100 Pa and what it gives off at 0.1 Pa, this layer's free energy is about 0.4 eV a cell above that of a layer of 1 molecule, by r²SCAN+rVV10 and a lone molecule's thermal terms. So it would fill only with more of the inhibitor, or less of that gas."]}}}, "precursor_on_a_full_layer": {"TiN(100)": {"cell": "1.78 nm², with 264 atoms in the slab and its layer, 2×2 k-points and a cutoff of 510 eV", "not_searched": ["The clean face's reaction ZrCp(NMe₂)₃ → C₁₁H₂₂N₃Zr* + H*, by C–H scission, with the H going to the face's N wasn't searched here.", "The clean face's reaction ZrCp(NMe₂)₃ → Zr(NMe₂)₃* + C₅H₅* wasn't searched here."], "whole_molecule": {"held_by": "no bond or hydrogen bond, going by distances", "shortest_distances_Å": {"its H to an inhibitor's C": 2.67}, "height_of_its_Zr_above_the_undisturbed_layer's_highest_heavy_atom_Å": 4.0, "bader_charge_of_the_bound_molecule_e": 0.0, "binding_energy_eV": {"r²SCAN+rVV10": -0.6, "rev-vdW-DF2": -0.52, "optB88-vdW": -0.79, "spread": "0.27 eV (45%)"}, "vibrations": "estimated", "desorption": {"log10_rate_constant_per_second": {"r²SCAN+rVV10": ["at once", "at once", "at once"], "rev-vdW-DF2": ["at once", "at once", "at once"], "optB88-vdW": [10.9, 12.4, "at once"]}}}}, "SiO₂": "It wasn't calculated, since this layer isn't shown to stay at any of these temperatures, by any of the methods."}, "precursor_on_a_layer_with_one_molecule_missing": {"TiN(100)": {"cell": "1.78 nm², with 251 atoms in the slab and its layer, 2×2 k-points and a cutoff of 510 eV", "not_searched": ["The clean face's reaction ZrCp(NMe₂)₃ → C₁₁H₂₂N₃Zr* + H*, by C–H scission, with the H going to the face's N wasn't searched here.", "The clean face's reaction ZrCp(NMe₂)₃ → Zr(NMe₂)₃* + C₅H₅* wasn't searched here."], "whole_molecule": {"held_by": "no bond or hydrogen bond, going by distances", "shortest_distances_Å": {"its H to an inhibitor's H": 2.18}, "height_of_its_Zr_above_the_undisturbed_layer's_highest_heavy_atom_Å": 2.8, "bader_charge_of_the_bound_molecule_e": -0.01, "binding_energy_eV": {"r²SCAN+rVV10": -0.78, "rev-vdW-DF2": -0.71, "optB88-vdW": -1.04, "spread": "0.33 eV (42%)"}, "vibrations": "estimated", "desorption": {"log10_prefactor_per_second_at_250_C": 19.0, "log10_rate_constant_per_second": {"r²SCAN+rVV10": [11.0, 12.6, "at once"], "rev-vdW-DF2": [11.9, "at once", "at once"], "optB88-vdW": [8.0, 10.1, 11.5], "spread": [null, null]}}}, "fastest_reaction_by_r²SCAN+rVV10_at_250_C": {"equation": "ZrCp(NMe₂)₃ → Zr(C₅H₅)(NMe₂)₂* + NMe₂*", "sort": "scission of its Zr–NMe₂ bond", "lengths_at_its_top_Å": {"Zr–N, parting": 2.97}, "reaction_energy_eV": {"r²SCAN+rVV10": -0.58, "rev-vdW-DF2": -0.39, "optB88-vdW": -0.73, "spread": "0.34 eV (59%)"}, "vibrations": "estimated", "log10_prefactor_per_second_at_250_C": 9.7}, "other_reactions": [{"equation": "[C₆H₆N]* + ZrCp(NMe₂)₃ → NMe₂* + [C₆H₆N]Zr(C₅H₅)(NMe₂)₂*, where the inhibitor's group is in square brackets", "doubts": ["Some of these results are doubtful; see the notes after them."], "r²SCAN+rVV10": {"reaction_energy_eV": -0.69}, "notes_on_the_results": {"doubts": ["Its product is a neutral ZrC₁₅H₂₃N₃ with no bond to the face or the layer, which could desorb. That wasn't calculated, so its rate isn't that of anything's staying, and leaves out any escape before that product falls back.", "Other bonds changed too, or an inhibitor was pushed up, and the energies include that."]}}]}, "SiO₂": "It wasn't calculated, since this layer isn't shown to stay at any of these temperatures, by any of the methods."}, "comparison": {"about": "These are calculated steps on ideal slabs, and no forecast of whether or where a film grows, even where the methods agree. A rule that we built on such steps called 22 of 50 published cases of selective deposition rightly (44%), where always saying “no selectivity” gets 25. What follows comes from the same states as the rates above. The precursor's uptake is how often an empty site gains it for at least a second. Where the bound molecule stays that long, every collision is assumed to count, less any that a calculated saddle before that state turns back. Otherwise it's the collisions times the chance of its likeliest reaction that leaves its central atom there. It has a range where a product can fall back or carry that atom off, or where the whole molecule, if it ignored its neighbours, would fill most sites but leaves within a second, as the further step that uses that state up takes a second or no time. Where r²SCAN+rVV10 has a by-product leave within that second, its calculated exit is the further step, and gives no range. By our own criterion the inhibitor stays where a lone molecule takes the layer's form within 100 s at 100 Pa, and then can't return to the gas within a second. A form that loses an H to a metal, or an acidic one to a bare metallic nitride's N or a metal's adsorbed O (whose hop to the metal is assumed), stays instead unless it's over 0.2 eV uphill in free energy, with that H adsorbed or gone as H₂ at 0.1 Pa, and always where we lack the H's energy. The layer is then taken to be complete, unless heat removes one of its molecules, or takes one over the top of a scission on a metal (other than a β hydrogen's), within a second, which may only thin it, and the precursor then has no rate. Nor has it where a form that wouldn't last crosses such a top, or loses one of two fragments other than H, sooner than it returns to the gas. Otherwise, where no form stays the surface is taken to be clean, though a few molecules may still break there, and where only another form does, whose layer wasn't calculated, the precursor has no rate. A layer is full by our own cut-off on what a further molecule gains, and a missing molecule's site is as it was before the inhibitor came. Further bonds, cross-links and reactions of a molecule's leftover ligands are left out, and only a few sorts of loss were searched. A form that has given off a by-product is assumed not to return, though on a hydroxylated oxide it might, by taking a neighbouring OH's proton.", "the_inhibitor's_fate": {"TiN(100)": {"note": "These leave out its decomposition, which has no calculated rate.", "r²SCAN+rVV10": ["stays unless it decomposes", "stays unless it decomposes", "stays unless it decomposes"], "rev-vdW-DF2": ["stays unless it decomposes", "stays unless it decomposes", "stays unless it decomposes"], "optB88-vdW": ["stays unless it decomposes", "stays unless it decomposes", "stays unless it decomposes"]}, "SiO₂": {"r²SCAN+rVV10": ["reacts too slowly to stay", "reacts too slowly to stay", "reacts too slowly to stay"], "rev-vdW-DF2": ["reacts too slowly to stay", "reacts too slowly to stay", "reacts too slowly to stay"], "optB88-vdW": ["reacts too slowly to stay", "reacts too slowly to stay", "reacts too slowly to stay"], "HSE06-D3(BJ)": ["reacts too slowly to stay", "reacts too slowly to stay", "reacts too slowly to stay"], "ωB97M-V": ["reacts too slowly to stay", "reacts too slowly to stay", "reacts too slowly to stay"]}}, "log10_of_the_precursor's_uptake_on_TiN(100)_over_that_on_SiO₂": {"without the inhibitor": {"r²SCAN+rVV10": [0.0, 0.0, -0.2], "rev-vdW-DF2": [0.0, -1.2, "-3.7 to -2.7"], "optB88-vdW": [0.0, 0.0, -1.2], "spread": [0.0, 1.2]}}, "at_250_C": {"without the inhibitor": "By r²SCAN+rVV10, on TiN(100) the precursor is taken up by reacting (ZrCp(NMe₂)₃ → Zr(C₅H₅)(NMe₂)₂* + NMe₂*), at about 10^4 s⁻¹. On TiN(100) part of that reaction's way has no calculated top, so the rate may be too high. On SiO₂ the precursor is taken up by reacting (O–H* + ZrCp(NMe₂)₃ → O–Zr(C₅H₅)(NMe₂)₂* + HNMe₂, with further changes of bonds), at about 10^4 s⁻¹. On SiO₂ DFT didn't search for a barrier on the way to that path's start, so the rate may be too high. Its calculated uptake is within tenfold on the two by r²SCAN+rVV10 and optB88-vdW, but at least tenfold faster on SiO₂ by rev-vdW-DF2. It's over 1 s⁻¹ on both by all 3 methods."}}, "run_times": {"about": "Measured hours of all the calculations that this pair draws on, most of which other records share. A card is a GPU.", "programs": ["dft", "dft", "PET-MAD-S 1.6.0", "dft-python", "simple-dftd3 1.7"], "r²SCAN+rVV10": {"core_hours": 2206.59}, "rev-vdW-DF2": {"core_hours": 164.9}, "optB88-vdW": {"core_hours": 206.13}, "HSE06-D3(BJ)": {"core_hours": 13.06, "card_hours": 0.09}, "ωB97M-V": {"core_hours": 61.82, "card_hours": 0.17}, "searches, and other runs": {"core_hours": 837.97, "card_hours": 0.3}}}